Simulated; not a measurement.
{"formula": "ZrRu3C", "space_group": "Pm-3m", "property": "optical response and colour of a metal", "method": {"name": "r²SCAN", "program": "dft", "known_error": "In our tests on 21 metals, its reflectance near 633 nm missed the measured one by 4 percentage points in the median, but by 19 to 28 in copper, TiN and AuAl₂, and in an earlier test by 38 in VN."}, "notes": ["The spectrum is that of independent particles, without local fields or spin–orbit coupling. The free electrons' damping isn't calculated, but taken as 0.1 eV. The transitions between bands are smeared by 0.1 eV, and their lifetimes, which would smooth peaks and dips, are left out.", "A reflectance is a flat surface's at normal incidence, and the colour is that of its mirror reflection in daylight. They and ε are means over polarisations. The film is free-standing and has that mean ε, and the sunlight is AM1.5G. The sphere is far smaller than the wavelength, and a value for a range is a mean over photon energy.", "The lowest plasmon is taken as the first energy at which ε₁ rises through zero with an ε₂ under 2, or under 5 if that zero is sharp. The strongest peak of energy loss can lie far higher. Over 8 eV ε₁ often grazes zero, so the plasmon can be many eV wide, and another zero could have counted. Its energy hasn't been tested against measurement."], "structure": {"cell": {"a": 4.072}, "sites": [["Zr", "1a", 0, 0, 0], ["Ru", "3c", 0, 0.5, 0.5], ["C", "1b", 0.5, 0.5, 0.5]], "relaxed_in": "r²SCAN", "starting_structure": "a calculated one from the Materials Project"}, "values": {"unscreened_plasma_energy_of_free_electrons_eV": 4.19, "lowest_plasmon_eV": 12.0, "interband_onset_eV": null, "reflectance_percent": {"450 nm": 56, "550 nm": 49, "633 nm": 48, "650 nm": 48}, "permittivity_at_633_nm": {"ε1": 21, "ε2": 17}, "interband_ε2": {"0.5 eV": 31, "0.75 eV": 24, "1 eV": 20, "1.25 eV": 12, "1.5 eV": 8.5, "2 eV": 17, "3 eV": 42, "5 eV": 12}, "colour_CIELAB": {"L*": 76, "a*": 1, "b*": -6, "C*": 7}, "sunlight_absorbed_by_an_opaque_piece_percent": 49, "daylight_through_a_10_nm_film_percent": 19, "absorption_of_a_small_sphere_in_water_um2_per_um3": {"400 to 700 nm": 4.6, "700 to 1350 nm": 4.4}, "mean_interband_ε2_from_800_to_2500_nm": 19}, "ground_state": {"method": "r²SCAN", "program": "dft", "energy_above_hull_meV_per_atom": 30, "magnetic_order": "none"}, "notes_on_the_results": {"notes": ["The mean ε₁ first rises through zero at 0.87 eV, but with an ε₂ of 24 that is too damped to count as a plasmon. The lowest zero that is sharp, or has little loss, is the plasmon at 12.00 eV.", "Up to 8 eV, the mean ε₂ of the transitions between bands has 5 peaks, of which the lowest in energy and the most prominent are 37 at 0.6 eV, 44 at 3.2 eV, 19 at 4.7 eV and 9.4 at 5.8 eV. It is already over 1 at 0.3 eV, the lowest energy that is looked at, so no onset is given. A clear window, in which it stays under 1 just above the plasmon, is looked for only where the plasmon lies under 5 eV.", "Between 0.5 and 5 eV, a small sphere of it in water absorbs with its most prominent peak at 4.41 eV, where its cross-section for each volume is 35 μm² per μm³ and ε is −4.2 + 14i. The sphere's plasmon needs ε₁ near −3.5 and a small ε₂."]}, "run_times": {"this_property": ["r²SCAN single point with independent-particle optics (5 atoms, 864 k-points, 42 empty bands): 87 s on 4 vCPUs (Intel Xeon)."]}}